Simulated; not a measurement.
{"formula": "Mg4MnO5", "space_group": "C2/m", "property": "altermagnetism and spin splitting", "method": {"name": "r²SCAN+U (U = 1.7 eV on Mn)", "program": "dft", "known_error": "Its classing of a given order agreed with a second analysis for all 137 antiferromagnets in our tests, so it is as sure as the calculated order and structure."}, "notes": ["The remaining notes are on the crystal's structure and ground state.", "In our tests on oxides of divalent Mn or Ni, the gap in r²SCAN with a U was mostly too narrow, by up to 1.8 eV.", "r²SCAN+U can choose the wrong magnetic order, or give one to a crystal that really has none."], "values": {"is_altermagnet": false, "largest_spin_moment_within_a_sphere_μB": 4.21}, "structure": {"cell": {"a": 10.002, "b": 3.003, "c": 7.392, "beta": 119.58}, "sites": [["Mg", "4i", 0.2003, 0, 0.7976], ["Mg", "4i", 0.401, 0, 0.5989], ["Mn", "2a", 0, 0, 0], ["O", "2c", 0, 0, 0.5], ["O", "4i", 0.2032, 0, 0.3067], ["O", "4i", 0.395, 0, 0.1066]], "relaxed_in": "r²SCAN+U (U = 1.7 eV on Mn)", "starting_structure": "a calculated one from the Alexandria database"}, "ground_state": {"method": "r²SCAN+U", "program": "dft", "energy_above_hull_meV_per_atom": 16, "magnetic_order": "antiferromagnetic"}, "notes_on_the_results": {"notes": ["In the calculated order, spins are opposed in all of the Mn–Mn pairs at 3.00 Å. The real crystal's pattern can be another.", "It isn't an altermagnet, since a translation takes one spin's atoms to the other's, which makes the two spins' bands the same at every k-point. None of the orders that were searched is one."]}}